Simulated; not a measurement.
{"formula": "Zr3O3N2", "space_group": "Cm", "property": "Seebeck coefficient against doping and temperature", "of": {"carriers": "holes"}, "method": {"name": "Boltzmann equation at a constant relaxation time, on r²SCAN's bands with spin–orbit coupling", "program": "The DFT code and BoltzTraP2 26.3.1", "known_error": "In our only tests with gaps over 1 eV in r²SCAN, on three oxides and TiCoSb, whose gaps reach 2.2 eV, it fell short of all 14 measured coefficients, typically by a third. Our checks add no k-points between the lines that a note describes, so a value can occasionally be off by several times what they show, above all where many bands cross near an edge, as in a supercell."}, "notes": ["Each mass is that of one parabolic band with as many holes and the same conductivity or Seebeck coefficient.", "While one sign of carrier conducts, the coefficient depends on how the relaxation time changes with energy, and not on its length. The second set of values has scattering in proportion to the density of states, which in doped crystals missed measurements by more, nearly always falling short, and sometimes had the wrong sign.", "Doping only moves the Fermi level in the static crystal's bands, which is crude at 10²¹ per cm³. Phonon drag and polarons are left out, and whether the crystal can be so doped or so heated isn't calculated.", "The remaining notes are on the crystal's structure and ground state.", "The gap in r²SCAN is typically 20 to 30% too narrow, by our tests."], "caution": "Some of these results are doubtful; see the notes after them.", "values": {"net_doping_per_cm3": [1e+18, 1e+19, 1e+20, 1e+21], "seebeck_coefficient_microvolt_per_K": {"300 K": [709, 511, 314, 122], "600 K": [767, 569, 370, 172], "900 K": [800, 602, 403, 205]}, "seebeck_coefficient_with_scattering_by_density_of_states_microvolt_per_K": {"300 K": [663, 465, 276, 121], "600 K": [749, 551, 354, 160], "900 K": [791, 592, 394, 199]}, "seebeck_coefficient_by_axis_microvolt_per_K": {"best conducting": {"300 K": [713, 515, 318, 123], "600 K": [766, 567, 369, 169], "900 K": [797, 598, 400, 202]}, "second": {"300 K": [654, 456, 260, 84], "600 K": [780, 582, 387, 222], "900 K": [841, 643, 445, 254]}, "third": {"300 K": [696, 498, 304, 138], "600 K": [791, 593, 395, 194], "900 K": [811, 613, 414, 214]}}, "conductivity_over_relaxation_time_1e18_per_ohm_m_s": {"300 K": [0.017, 0.17, 1.7, 15], "600 K": [0.014, 0.14, 1.4, 13], "900 K": [0.012, 0.12, 1.2, 11]}, "conductivity_over_relaxation_time_by_axis_1e18_per_ohm_m_s": {"best conducting": {"300 K": [0.046, 0.46, 4.6, 44], "600 K": [0.04, 0.39, 3.9, 37], "900 K": [0.033, 0.33, 3.3, 31]}, "second": {"300 K": [0.0031, 0.031, 0.29, 1.8], "600 K": [0.0021, 0.021, 0.21, 1.9], "900 K": [0.0021, 0.021, 0.21, 2.1]}, "third": {"300 K": [0.001, 0.01, 0.1, 0.85], "600 K": [0.00097, 0.0096, 0.096, 0.93], "900 K": [0.0009, 0.009, 0.09, 0.86]}}, "fermi_level_below_the_valence_band_top_eV": {"300 K": [-0.15, -0.09, -0.02, 0.06], "600 K": [-0.35, -0.23, -0.11, 0.03], "900 K": [-0.57, -0.39, -0.21, -0.01]}, "conductivity_mass_in_electron_masses": {"300 K": [1.7, 1.7, 1.7, 1.8], "600 K": [2.0, 2.0, 2.0, 2.1], "900 K": [2.3, 2.3, 2.3, 2.5]}, "seebeck_mass_in_electron_masses": {"300 K": [5.3, 5.3, 5.3, 4.6], "600 K": [4.2, 4.2, 4.1, 3.8], "900 K": [3.6, 3.6, 3.6, 3.3]}, "highest_power_factor_over_relaxation_time_1e10_W_per_m_K2_s": {"300 K": 26, "600 K": 39, "900 K": 48}, "doping_at_that_power_factor_per_cm3": {"300 K": 5e+20, "600 K": 9e+20, "900 K": 1e+21}, "seebeck_coefficient_at_that_power_factor_microvolt_per_K": {"300 K": 173, "600 K": 182, "900 K": 205}, "gap_of_these_bands_eV": 3.07}, "structure": {"cell": {"a": 10.599, "b": 4.053, "c": 10.655, "beta": 90.39}, "sites": [["Zr", "2a", 0, 0, 0], ["Zr", "2a", 0.0025, 0, 0.3707], ["Zr", "2a", 0.0473, 0, 0.6823], ["Zr", "2a", 0.665, 0, 0.1903], ["Zr", "2a", 0.7147, 0, 0.4939], ["Zr", "2a", 0.7173, 0, 0.8711], ["O", "2a", 0.5504, 0, 0.0058], ["O", "2a", 0.6104, 0, 0.6866], ["O", "2a", 0.8093, 0, 0.046], ["O", "2a", 0.8124, 0, 0.3187], ["O", "2a", 0.8975, 0, 0.8155], ["O", "2a", 0.9018, 0, 0.5503], ["N", "2a", 0.0934, 0, 0.1785], ["N", "2a", 0.1531, 0, 0.8607], ["N", "2a", 0.1578, 0, 0.516], ["N", "2a", 0.5596, 0, 0.3595]], "relaxed_in": "r²SCAN", "starting_structure": "a calculated one from the Materials Project"}, "ground_state": {"method": "r²SCAN", "program": "dft", "energy_above_hull_meV_per_atom": 3, "magnetic_order": "none"}, "notes_on_the_results": {"notes": ["The bands have a gap of 3.07 eV, against a gap of 3.08 eV without spin–orbit coupling.", "Within 0.3 eV of their top, the valence bands have maxima at a point near k = (0, 0.19, 0.5) (2 valleys, with one spin), at a point near k = (0, 0.19, 0.5) (2 valleys, with one spin, 0.03 eV lower), at a point near k = (0.24, 0.24, −0.44) (2 valleys, 0.16 eV lower) and at Γ (one valley, 0.19 eV lower). Here k is in the reciprocal axes of the conventional cell. Valleys with a barrier of under 15 meV between them count as one. Where the coupling parts the spins, a valley that is named for a point may lie beside it. Where two bands cross, the interpolation can make the crossing look like a valley.", "The sums count the calculated bands' states within 1.2 eV of the band edges, with BoltzTraP2's limit on the Fermi function's argument (fd._FD_XMAX) set to 60. For the second set, our script finds the mean squared velocity at each energy in bins of 0.005 meV, on up to eight randomly shifted k-meshes.", "BoltzTraP2 interpolated the bands from 1,773 k-points that symmetry leaves distinct, and misses further points near the edges by about 1 meV. The crystal's lattice planes lie up to 10.7 Å apart, so each k-point near a band edge was put on a line of 16 across the zone, at right angles to those planes. As a check, the sums were repeated with lines of half as many, and with a Fourier series that is smoother from one line to the next, each time with other random shifts. That changes the given tables of Seebeck coefficients and conductivities by 1% or less, with a coefficient's size taken as at least 86 μV/K and at most 500.", "The values without an axis are for grains of all orientations side by side. In so low a symmetry the axes are the conductivity's principal ones, which are found anew at each doping and temperature. It can conduct under 5% as well along the second and along the third as it does at best, so the coefficient there is of little use.", "The highest power factor is sought among the dopings of 10¹⁷ to 10²¹ per cm³ that give the coefficient the carriers' own sign, and leave the Fermi level within 0.5 eV of the gap. At 900 K it is still rising at one of those limits."]}, "run_times": {"this_property": ["r²SCAN+SOC single point with band energies, 9 runs (16 atoms, 48 k-points): from 37 s (bands at 50 k-points) to 5.3 min (bands at 232 k-points) on 16 vCPUs, summing to 28 min.", "BoltzTraP2, band interpolation and Boltzmann transport, 3 runs (16 atoms, 22 bands): from 26 s (896 irreducible k-points) to 57 s (1,773 irreducible k-points) on 4 vCPUs (AMD EPYC), summing to 2.1 min.", "BoltzTraP2, band interpolation and search for valleys (16 atoms, 22 bands, 384 irreducible k-points): 2 s on 4 vCPUs (AMD EPYC).", "Together these used 7.7 vCPU-hours."]}}